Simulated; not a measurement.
{"formula": "CuMn3O8", "space_group": "R-3m", "property": "a calculation that gave no result", "of": {"calculation": "magnetocrystalline anisotropy", "settings": {"functional": "r2SCAN", "self-consistent": false}}, "method": {"name": "magnetocrystalline anisotropy, for the crystal as relaxed in r²SCAN+U (U = 3 eV on Cu and 1.7 eV on Mn)", "program": "dft"}, "notes": ["The remaining notes are on the crystal's structure and ground state.", "r²SCAN+U can choose the wrong magnetic order, or give one to a crystal that really has none."], "caution": "The crystal's structure or ground state is in some doubt; see the notes after the results.", "structure": {"cell": {"a": 5.685, "c": 14.115}, "sites": [["Cu", "3a", 0, 0, 0], ["Mn", "9d", 0.5, 0, 0.5], ["O", "6c", 0, 0, 0.2356], ["O", "18h", 0.1491, 0.8509, 0.0904]], "relaxed_in": "r²SCAN+U (U = 3 eV on Cu and 1.7 eV on Mn)", "starting_structure": "a calculated one from the Alexandria database"}, "ground_state": {"method": "r²SCAN+U", "program": "dft", "energy_above_hull_meV_per_atom": 176, "magnetic_order": "antiferromagnetic"}, "notes_on_the_results": {"notes": ["The anisotropy is not settled, since the spins' response to spin–orbit coupling comes out unstable. An unstable response may be the method's fault, or the calculated collinear order may be no minimum.", "The remaining notes are on the crystal's structure and ground state.", "Another structure of this formula, one from the Materials Project in space group R-3m too but with its atoms arranged differently, lies 6 meV per atom below the crystal.", "In its magnetic order, a distortion strains the crystal by up to 1.2% and shifts atoms by up to 0.05 Å, which is averaged out in the structure that is given.", "The crystal comes out as a metal with its U, which suits insulators: a U favours moments, and an order of charges or orbitals that would open a gap can be missed."]}, "run_times": {"this_calculation": ["r²SCAN single point with force-theorem magnetic anisotropy, stopped by an error, 3 runs (24 atoms, 192 k-points, spin-polarised): 4.1 to 9.0 min each on 16 vCPUs (Intel Xeon), summing to 18 min."]}}